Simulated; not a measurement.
{"formula": "FeSe2F2", "space_group": "Cmmm", "property": "lattice thermal conductivity", "of": {"temperature_K": 300}, "method": {"name": "harmonic phonons by finite displacements in r²SCAN+rVV10", "program": "Our DFT code for the forces and phonopy 4.13 for the interpolation, with our own scripts for the force constants and sums", "known_error": "In our tests of r²SCAN, 11 of 136 crystals with a measured structure had an imaginary mode, and in 7 crystals whose lowest mode was at 20i to 73i cm⁻¹, VASP's lay within 9 cm⁻¹ of it."}, "notes": ["The electrons are smeared by 0.15 eV, which weakens any anomaly that comes from the Fermi surface.", "The k-points can move a metal's low modes far: in our tests a denser mesh raised one by half in one metal, and made a large imaginary one real in another.", "The remaining notes are on the crystal's structure and ground state.", "Without a U, r²SCAN+rVV10 can turn an insulating oxide or halide with moments into a metal.", "r²SCAN+rVV10 can give a metal moments that are too large, or that the real one lacks, and can choose the wrong order."], "caution": "Some of these results are doubtful; see the notes after them.", "structure": {"cell": {"a": 7.502, "b": 7.514, "c": 6.694}, "sites": [["Fe", "4e", 0.25, 0.25, 0], ["Se", "4h", 0.2348, 0, 0.5], ["Se", "4j", 0, 0.2326, 0.5], ["F", "4g", 0.1962, 0, 0], ["F", "4i", 0, 0.304, 0]], "relaxed_in": "r²SCAN+rVV10", "starting_structure": "a calculated one from the Alexandria database"}, "values": {"conductivity_W_per_m_K": null}, "ground_state": {"method": "r²SCAN+rVV10", "program": "our DFT code", "energy_above_hull_meV_per_atom": 254, "magnetic_order": "antiferromagnetic"}, "notes_on_the_results": {"notes": ["No conductivity was calculated, since the Boltzmann equation needs every phonon to be real.", "The imaginary modes weren't calculated again with more k-points, although too few can make one where the bands are steep.", "There are imaginary modes at 4 of the 6 wavevectors that were calculated. The lowest calculated mode is 79i cm⁻¹ at Γ. It has 65% of its kinetic energy on Se and 35% on F, and moves the atoms mostly along c. F moves furthest. So in r²SCAN the crystal would distort at 0 K, but that functional can invent such a mode in a magnetic metal. In our test it gave a stable ferromagnet (hcp Co) a mode of about 250i cm⁻¹ in two codes, where PBEsol has a real one at 266 cm⁻¹.", "The remaining notes are on the crystal's structure and ground state.", "The crystal's relaxation began in space group P4/mbm with 10 atoms in the primitive cell, and didn't keep that symmetry."]}, "run_times": {"this_property": ["Our DFT code, r²SCAN+rVV10 single point, 48 runs (spin-polarised): from 23 s (10 atoms, 384 k-points) to 5.7 min (20 atoms, 192 k-points) on 16 vCPUs, summing to 98 min.", "phonopy, phonon spectrum and thermal properties from given force constants (10 atoms): 1 s on 4 vCPUs (AMD EPYC).", "phonopy, phonon density of states from given force constants (10 atoms): 1 s on 4 vCPUs (AMD EPYC).", "Together these used 26 vCPU-hours."]}}